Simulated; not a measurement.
{"reaction": "[Cu(OMe)]2 → 2 Cu(OMe)", "what": "Splitting the dimer of methoxocopper, in the gas", "ligands": {"OMe": "methoxo"}, "about": "Each species is calculated as one uncharged molecule in vacuum, in its lowest form found, whatever its form in a real solid, liquid or vapour. Molecules are chosen to fill series, and some have never been made.", "series": ["Splitting the dimer of M(OMe), in the gas", "Splitting the dimer of CuZ, in the gas"], "method": {"program": "The DFT code, in Gaussian basis sets, with all electrons and scalar relativity (X2C).", "structures": "Shapes, conformers and spins were searched with the learned potential OrbMol-v2. The lowest few of each spin were then relaxed in PBE0-D3(BJ), which also gave the harmonic vibrations. That used x2c-TZVPPall on C and H, and the energies' basis on other atoms.", "energies": "Single points on those structures, each with a search for lower electronic states, in x2c-TZVPPall (quadruple zeta from K on) with added diffuse functions, and with no counterpoise correction. Open shells are unrestricted, and so is a singlet where that lowers it. Each species has the spin that is lowest in ωB97M-V, which is the main method. ωB97M(2) is a double hybrid. Its second-order term can fail badly for a partly filled d shell, above all in the first row.", "CCSD(T)": "On restricted Hartree–Fock orbitals, in x2c-TZVPPall, plus MP2's change on going to x2c-QZVPPall with added diffuse functions. Hf to Hg instead have cc-pwCVTZ-PP and cc-pwCVQZ-PP, with core potentials. The valence is correlated, with any shells just under it, and the rest is frozen. It isn't extrapolated to a complete basis.", "thermal_terms": "An ideal gas at 1 bar, of rigid rotors with PBE0-D3(BJ)'s unscaled harmonic vibrations. The entropy of modes under about 100 cm⁻¹ is damped by Grimme's formula. Only one conformer counts, so entropies and free energies of floppy molecules are rough. All the methods share these terms, and the spin–orbit shift.", "charges_and_bond_orders": "Intrinsic charges and spin populations come from the DFT code's own form of intrinsic atomic orbitals, and bond orders are Wiberg–Mayer indices in similar orbitals.", "spin_orbit_coupling": "Only degenerate radicals' first-order lowering is counted, from their PBE0 orbitals, or for a free atom from the DFT code's built-in PBE atom."}, "check_against_measurements": "This reaction counts as unchecked, as the check had too few cases like it. On 20 measured enthalpies of splitting dimers (halides of Li, Na, K, Al, Ga, In, Sn and Fe, and Al2Me6), ωB97M-V is off by a mean of 5 kJ/mol (3.1%), and passes the marks that were set beforehand.", "check_of_the_search": "Of 139 random reactions that were searched again, with 2.5 times the effort and other random starts, 0 of 263 species and 2 of 32 saddles came out over 4 kJ/mol lower. The largest fall in a barrier was 41 kJ/mol (13%). The reaction enthalpies moved by a mean of 0.1 kJ/mol (0.04%). That leaves out 1 whose repeat hadn't ended.", "doubts": ["Some of these results are doubtful; see the notes after them."], "products_less_reactants": {"enthalpy_at_298_K_kJ_per_mol": {"ωB97M-V": 190.6, "PBE0-D3(BJ)": 195.3, "r²SCAN-D4": 222.0, "ωB97M(2)": 215.7, "CCSD(T)": 223.9}, "agreement": "The 5 values agree on its sign. They span 33 kJ/mol, or 17% of ωB97M-V's.", "its_parts_kJ_per_mol": {"ωB97M-V electronic energy": 197.5, "spin–orbit shift": 0.0, "PBE0-D3(BJ) zero-point energy": -6.4, "heating to 298 K": -0.5}, "PBE0-D3(BJ)_entropy_at_298_K_J_per_mol_K": 155, "ωB97M-V_Gibbs_energy_at_1_bar_kJ_per_mol": {"298 K": 144, "500 K": 111, "700 K": 78}, "D3(BJ)_dispersion's_part_of_PBE0's_value_kJ_per_mol": 8.3}, "ceilings_on_the_rate": {"method": "A rough ceiling, as no path was searched: the equilibrium constant, times the rate at which the two products would rejoin if every collision of hard spheres 5 Å across did so, and at most kT/h. A barrier to rejoining, a change of spin or the need to line up makes the real rate lower, perhaps by powers of ten. It's the forward rate alone, in the high-pressure limit, so a small molecule at a reactor's pressure can be far slower, and a surface far faster. The rates aren't checked against measurements, and an error of 10 kJ/mol changes one 8-fold at 300 °C. The methods share their entropies, whose error can be tenfold too, and isn't in the spread.", "200 °C": {"log10_of_the_rate_per_s": {"ωB97M-V": -3.3, "PBE0-D3(BJ)": -3.8, "r²SCAN-D4": -6.7, "ωB97M(2)": -6.0, "CCSD(T)": -6.9}, "spread_across_methods_in_powers_of_ten": 3.7, "in_ωB97M-V": {"set_by": "the products' parting", "ΔH_kJ_per_mol": 188, "log10_of_the_prefactor_of_exp(−ΔH/RT)_per_s": 17.5}}, "300 °C": {"log10_of_the_rate_per_s": {"ωB97M-V": 0.4, "PBE0-D3(BJ)": 0.0, "r²SCAN-D4": -2.5, "ωB97M(2)": -1.9, "CCSD(T)": -2.6}, "spread_across_methods_in_powers_of_ten": 3.0, "in_ωB97M-V": {"set_by": "the products' parting", "ΔH_kJ_per_mol": 187, "log10_of_the_prefactor_of_exp(−ΔH/RT)_per_s": 17.4}}, "400 °C": {"log10_of_the_rate_per_s": {"ωB97M-V": 3.0, "PBE0-D3(BJ)": 2.6, "r²SCAN-D4": 0.6, "ωB97M(2)": 1.0, "CCSD(T)": 0.4}, "spread_across_methods_in_powers_of_ten": 2.6, "in_ωB97M-V": {"set_by": "the products' parting", "ΔH_kJ_per_mol": 185, "log10_of_the_prefactor_of_exp(−ΔH/RT)_per_s": 17.3}}}, "species": [{"species": "[Cu(OMe)]2", "name": "methoxocopper dimer", "formula": "C2H6Cu2O2", "spin": "singlet", "spins_tried": ["singlet", "quintet"], "starts_relaxed": {"by the learned potential": 70, "by DFT, until clearly higher": 3}, "in_PBE0-D3(BJ)": {"bonds_to_the_centre": [{"ligand": "OMe", "count": 1, "binds": "bridging", "distances_Å": {"Cu–O": [1.857, 1.878]}, "sum_of_those_bonds'_orders": 0.73, "ligand's_intrinsic_charge_e": -0.58}, {"ligand": "OMe", "count": 1, "distances_Å": {"Cu–O": 1.758}, "bond_order": 0.5, "relaxed_force_constant_N_per_m": 328, "ligand's_intrinsic_charge_e": -0.66}], "distance_between_the_centres_Å": 2.391, "bond_order_between_the_centres": 0.28, "centre's_charge_e": {"intrinsic": 0.6, "Bader": 0.56}, "dipole_moment_D": 5.53, "highest_filled_level_eV": -5.77, "orbital_gap_eV": 2.68, "zero_point_energy_kJ_per_mol": 219.6, "entropy_at_298_K_J_per_mol_K": 416, "strongest_harmonic_infrared_bands_[cm⁻¹,km/mol]": [[618, 80], [1082, 211], [1132, 176], [2946, 189], [3013, 148]], "atoms_Å": "Cu 0.000 0.000 0.000; C 2.713 -0.277 -1.039; O 1.869 -0.162 0.091; H 2.388 -1.053 -1.739; H 3.726 -0.522 -0.710; H 2.747 0.678 -1.571; Cu 1.356 -1.682 1.025; C 0.676 -3.207 3.232; O 0.818 -3.139 1.850; H 1.581 -2.913 3.785; H -0.151 -2.588 3.613; H 0.451 -4.245 3.515"}}, {"species": "Cu(OMe)", "name": "methoxocopper", "formula": "CH3CuO", "spin": "singlet", "spins_tried": ["singlet", "triplet"], "starts_relaxed": {"by the learned potential": 30, "by DFT, until clearly higher": 10}, "in_PBE0-D3(BJ)": {"bonds_to_the_centre": [{"ligand": "OMe", "count": 1, "distances_Å": {"Cu–O": 1.766}, "bond_order": 0.69, "relaxed_force_constant_N_per_m": 297, "ligand's_intrinsic_charge_e": -0.59}], "centre's_charge_e": {"intrinsic": 0.59, "Bader": 0.56}, "dipole_moment_D": 3.5, "highest_filled_level_eV": -6.34, "orbital_gap_eV": 3.73, "zero_point_energy_kJ_per_mol": 106.6, "entropy_at_298_K_J_per_mol_K": 286, "strongest_harmonic_infrared_bands_[cm⁻¹,km/mol]": [[571, 34], [1114, 146], [2964, 133], [3011, 62], [3026, 36]], "atoms_Å": "Cu 0.000 0.000 0.000; C 0.453 1.266 -2.413; O 0.968 0.446 -1.408; H 0.175 2.269 -2.058; H 1.234 1.398 -3.173; H -0.423 0.838 -2.920"}}], "notes_on_the_results": {"doubts": ["ωB97M-V's reaction energy is 33 kJ/mol below CCSD(T)'s 231 (both electronic), so the main value is unsure.", "CCSD(T) is unsure for Cu(OMe), whose T1 diagnostic is 0.041."], "remarks": ["The dimer is bridged by 1 OMe."]}, "run_times": ["search over shapes, conformers and spins, with the learned potential OrbMol-v2, 2 runs (6 to 12 atoms): 21 to 119 s each on 4 vCPUs (AMD EPYC).", "PBE0-D3(BJ) relaxations and vibrations, in the DFT code (12 atoms): 322 s on 16 vCPUs (Intel Xeon).", "single points in four functionals, with PBE0's charges and bond orders, in the DFT code (12 atoms): 364 s on 8 vCPUs (AMD EPYC).", "PBE0-D3(BJ) relaxations and vibrations, in the DFT code (6 atoms): 391 s on 4 vCPUs (AMD EPYC).", "single points in four functionals, with PBE0's charges and bond orders, in the DFT code (6 atoms): 196 s on 4 vCPUs (AMD EPYC).", "CCSD(T) in a triple-zeta basis, and MP2 in a quadruple-zeta one, in the DFT code (12 atoms): 300 s on 16 vCPUs (AMD EPYC).", "CCSD(T) in a triple-zeta basis, and MP2 in a quadruple-zeta one, in the DFT code (6 atoms): 24 s on 8 vCPUs (AMD EPYC)."]}